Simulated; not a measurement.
{"formula": "BaAg2MnV2O8", "space_group": "P-3", "property": "orbital make-up of the electronic states", "method": {"name": "r²SCAN+U (U = 1.7 eV on Mn and 1 eV on V), with Löwdin's projections of the states", "program": "our DFT code", "known_error": "In our tests on eleven compounds of Cr to Ni, VASP's U, which acts on other orbitals than our DFT code's, gave the d states 1 to 9 points more of the valence edge, in one made the lowest empty state another band's, and moved the d states' centre up by up to 0.4 eV and the anion's p down by up to 0.6 in the five where those were compared, while another choice of orbitals often changes a share by 10 to 60% of itself."}, "notes": ["Our DFT code projects the states on free atoms' orbitals, made orthogonal by Löwdin's method, and our own script averages over energy, so counts and shares are approximate.", "A shell's centre is the mean energy of the middle 80% of its filled states, over all its element's atoms, and its marks are the means around their 10% and 90% points. Its count includes its share of the bonds, so a formally empty shell has one too.", "What a shell has below the lowest energy that is counted, as in the 2s bands of N, O and F, is left out, so its count can be short.", "Energies are from the valence-band top, and states are counted down to −12 eV, or −17 for Ba 5p. A shell may have gaps between its marks, so its centre is a mean and needn't be a level. Weight in a distant band can pull a mark far out, and the centre too.", "The U lowers the filled states of the shell that it acts on and raises the empty ones, so these figures depend on its size.", "The shares of the highest filled and the lowest empty state are means over any states that are degenerate with them. Those within 0.3 eV can differ, since a flatter band nearby can outweigh that state.", "The rest of the states lies in shells that aren't named, such as most elements' outer s, or in no orbital, as between the atoms. At the lowest empty state it is so large that the named shells are a poor description. Most metals' empty p shells aren't projected on, so their neighbours' counts and shares take in part of that weight.", "The empty d shell of Ba is projected on for the shares, and not for the counts.", "The d shell of Ba is wide enough to take in part of the neighbours' states, so its weight in the filled states can be too high.", "These states are calculated without spin–orbit coupling, which would split Ba 5p.", "The remaining notes are on the crystal's structure and ground state.", "In our tests on oxides, the gap in r²SCAN with a U missed measured ones by 0.5 eV on average, and was about as often too wide as too narrow.", "r²SCAN+U can choose the wrong magnetic order, or give one to a crystal that really has none."], "caution": "The crystal's structure or ground state is in some doubt; see the notes after the results.", "values": {"filled_shells": {"Ag 4d": {"electrons_per_atom": 9.9, "centre_eV": -2.09, "lower_mark_eV": -4.2, "upper_mark_eV": -1.0}, "Ba 5p": {"electrons_per_atom": 5.9, "centre_eV": -11.82, "lower_mark_eV": -11.9, "upper_mark_eV": -11.5}, "Mn 3d": {"electrons_per_atom": 5.1, "centre_eV": -2.2, "lower_mark_eV": -5.1, "upper_mark_eV": -0.1}, "V 3d": {"electrons_per_atom": 3.0, "centre_eV": -4.32, "lower_mark_eV": -5.4, "upper_mark_eV": -1.9}, "O 2p": {"electrons_per_atom": 5.0, "centre_eV": -3.52, "lower_mark_eV": -5.2, "upper_mark_eV": -1.3}}, "shares_within_0.3_eV_of_the_valence_band_top_percent": {"Mn 3d": 51, "O 2p": 32, "V 3d": 8, "Ag 4d": 4, "the rest": 5}, "shares_within_0.3_eV_of_the_conduction_band_bottom_percent": {"V 3d": 65, "O 2p": 21, "Mn 3d": 2, "Ba 5d": 1, "the rest": 11}, "shares_of_the_highest_filled_state_percent": {"Mn 3d": 51, "O 2p": 36, "V 3d": 4, "Ag 4d": 4, "the rest": 5}, "shares_of_the_lowest_empty_state_percent": {"O 2p": 7, "V 3d": 1, "Ag 4d": 1, "the rest": 91}, "other_spins_edge_below_the_valence_band_top_eV": 0.69, "other_spins_edge_above_the_conduction_band_bottom_eV": 0.06, "top_and_bottom_have_opposite_spins": false}, "structure": {"cell": {"a": 5.556, "c": 7.291}, "sites": [["Ag", "2d", "1/3", "2/3", 0.318], ["Ba", "1a", 0, 0, 0], ["Mn", "1b", 0, 0, 0.5], ["V", "2d", "1/3", "2/3", 0.7547], ["O", "2d", "1/3", "2/3", 0.9846], ["O", "6g", 0.0865, 0.3365, 0.6822]], "relaxed_in": "r²SCAN+U (U = 1.7 eV on Mn and 1 eV on V)", "starting_structure": "a measured one from the Crystallography Open Database"}, "ground_state": {"method": "r²SCAN+U", "program": "our DFT code", "energy_above_hull_meV_per_atom": 8, "magnetic_order": "ferromagnetic", "kind_of_order_is_decided_in_this_method": false}, "notes_on_the_results": {"notes": ["The highest energy at which Ba 5p holds most of the states is −11.74 eV, and the next band begins 5.90 eV above that.", "The remaining notes are on the crystal's structure and ground state.", "The magnetic order is undecided, since the lowest states are too close to rank with confidence.", "The gap depends on the order: in r²SCAN+U and on the same k-points, another state, with opposed spins and no net moment, has a gap that is 0.06 eV wider."]}, "run_times": {"this_property": ["Our DFT code, r²SCAN+U single point with density of states, 2 runs (14 atoms, 100 k-points, 1,152-point k-mesh for the density of states, spin-polarised): 29 to 51 s each on 16 vCPUs (AMD EPYC).", "Of these, the runs added for the analysis of the shells used 7.7 vCPU-minutes.", "Of these, the runs added for the analysis of the band edges used 14 vCPU-minutes."]}}